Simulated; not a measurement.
{"material": "Sr₀.₅Pb₀.₅ZrO₃/PbHfO₃ on Sr₀.₅Pb₀.₅ZrO₃(001)", "family": "junctions of perovskite oxides", "design": {"substrate": "Sr0.5Pb0.5ZrO3", "face": "001", "first": "Sr0.5Pb0.5ZrO3", "second": "PbHfO3"}, "junction": "Sr₀.₅Pb₀.₅ZrO₃/PbHfO₃ on Sr₀.₅Pb₀.₅ZrO₃(001)", "structure": "perovskite", "substrate": "Sr₀.₅Pb₀.₅ZrO₃", "face": "(001)", "method": {"program": "dft", "version": "0.2.0 for most permittivities and relaxations of superlattices", "settings": "PAW at 520 eV. Each layer is relaxed in r²SCAN as a strained bulk crystal. Its band edges are those of a dielectric-dependent hybrid, which is PBE0 with its share of exact exchange set once to the inverse of the layer's electronic permittivity in r²SCAN. r²SCAN adds the shifts from a finer k-mesh and from spin–orbit coupling. The potentials at the atoms of an r²SCAN superlattice line up the two layers, whose middles are held while the interfaces relax, and the barriers are the mean of its two interfaces'."}, "check_against_measurements": {"summary": "The barrier for holes was compared with five measured junctions (Schafranek et al., 2011; Treske et al., 2015; Baniecki et al., 2017; Kim et al., 2019; Hoffmann et al., 2026), which are too few for a verdict. Two of the five are photoemission values that their authors think 0.3 and 0.4 eV too small, and two more junctions were left out since laboratories disagree. Its mean error was 0.58 eV in a value, more than the measured values' mean size of 0.34 eV, and 0.43 eV in a change between two junctions, which beats predicting no change (0.73 eV) only through one of the five. Two barriers calculated as 1.1 eV were measured as 0.16 and 0.30 eV, and one calculated as −0.54 eV as 0.15 eV. HSE06, which hadn't been chosen beforehand, did better on the same five, with 0.37 eV in a value and 0.16 eV in a change. The barrier for electrons did worse than predicting no change, with a mean error of 1.2 eV on six junctions, whose values were derived from valence offsets and gaps, or from tunnelling fits that their authors call underestimates (Kim et al., 2017 and 2019; Cho et al., 2021). Alloys and the gaps are unchecked.", "properties": {"barrier for holes": {"bar": "missed, with too few cases, an error in a change of 0.43 eV, against a bar of 0.35 and 0.73 for predicting no change, and an error in a value of 0.58 eV, against a bar of 0.17", "least_change_taken_as_resolved": "0.75 eV"}}, "failed": {"barrier for electrons": "an error in a change of 0.83 eV, against a bar of 0.13 and 0.27 for predicting no change"}}, "warnings": "An alloy is one small ordered cell, the interfaces are undoped, and the atoms don't vibrate. Whether a layer could be grown, or would relax its strain, separate or take another structure, is untested. Each bulk layer keeps a centre of inversion, so a ferroelectric is calculated unpolarised. The superlattice's free planes can polarise. In five junctions with a titanate, barring their moves in the plane changed the r²SCAN line-up by up to 0.05 eV. Relaxed in the DFT code's r²SCAN, eleven alloys' lattice constants lay from 0.1% below to 0.8% above the interpolated ones, so an alloy's strains can be out by that much. Two B cations in equal amounts are in rock-salt order, whose gap may be far from a random alloy's. The layers share an AO plane at one interface and a BO₂ plane at the other, and the barriers are the mean of the two. Those planes leave no charge even where the cations' valences differ, so any electron gas is left out.", "definitions": "The barrier for electrons is the second layer's conduction edge less the first's, and that for holes is the first's valence edge less the second's. Of the four methods, the last is the result, and the only one that the check against measurements speaks of. The substrate only sets the lattice in the plane. Strain is positive under tension, against a lattice that in an alloy is interpolated linearly between calculated ones.", "barriers_from_the_first_layer_into_the_second_eV": {"r²SCAN": {"electrons": -0.559, "holes": 0.16}, "HSE06": {"electrons": -0.718, "holes": 0.144}, "dielectric-dependent hybrid": {"electrons": -0.77, "holes": 0.026}, "that hybrid with spin–orbit coupling": {"electrons": -0.958, "holes": 0.042}}, "calculated_alignment": "between straddling and staggered, as one barrier is under 0.1 eV", "layers": [{"material": "Sr₀.₅Pb₀.₅ZrO₃", "is_an_ordered_model_of_an_alloy": true, "strains_along_the_cell_vectors_in_the_plane_percent": [0.0, 0.0], "principal_strains_in_the_plane_percent": [-0.0, -0.0], "strain_along_the_growth_percent": -0.02, "mean_bonds_A": {"Zr–O": 2.104}, "mean_B_O_B_angles_degrees": {"in the plane": 156.7, "across the plane": 156.7}, "electronic_permittivity_r2scan": 5.03, "share_of_exact_exchange": 0.199, "orbitals_of_the_edges_r2scan": {"valence": {"O 2p": 0.769, "Pb 6s": 0.223}, "conduction": {"O 2s": 0.007, "O 2p": 0.017, "Zr 4d": 0.914, "Pb 6p": 0.059}}, "gap_eV": {"r²SCAN": 3.428, "HSE06": 4.171, "dielectric-dependent hybrid": 4.491, "that hybrid with spin–orbit coupling": 4.31}, "structure_before_relaxing_A": {"symbols": ["O", "O", "O", "O", "O", "O", "O", "O", "O", "O", "O", "O", "Zr", "Zr", "Zr", "Zr", "Sr", "Pb", "Sr", "Pb"], "cell": [[5.829, 0.0, 0.0], [0.0, 5.829, 0.0], [0.0, 0.0, 8.243]], "positions": [[1.311525, 1.602975, -0.206086], [4.226025, 1.311525, 0.206086], [1.602975, 4.517475, -0.206086], [4.517475, 4.226025, 0.206086], [0.291434, 0.0, 2.06075], [2.623066, 2.9145, 2.06075], [1.311525, 1.602975, 4.327586], [4.226025, 1.311525, 3.915414], [1.602975, 4.517475, 4.327586], [4.517475, 4.226025, 3.915414], [-0.291434, 0.0, 6.18225], [3.205934, 2.9145, 6.18225], [0.0, 0.0, 0.0], [2.9145, 2.9145, 0.0], [0.0, 0.0, 4.1215], [2.9145, 2.9145, 4.1215], [2.9145, 0.0, 2.06075], [0.0, 2.9145, 2.06075], [2.9145, 0.0, 6.18225], [0.0, 2.9145, 6.18225]]}, "structure_after_relaxing_A": {"symbols": ["O", "O", "O", "O", "O", "O", "O", "O", "O", "O", "O", "O", "Zr", "Zr", "Zr", "Zr", "Sr", "Pb", "Sr", "Pb"], "cell": [[5.829, 0.0, 0.0], [0.0, 5.829, 0.0], [0.0, 0.0, 8.241311]], "positions": [[1.281213, 1.635212, 7.886947], [4.148702, 1.237045, 0.275885], [1.680298, 4.591955, 7.965426], [4.547787, 4.193788, 0.354364], [0.420765, 0.078386, 2.060328], [2.498506, 2.981388, 2.060328], [1.281213, 1.635212, 4.47502], [4.148702, 1.237045, 3.84477], [1.680298, 4.591955, 4.396541], [4.547787, 4.193788, 3.766291], [5.408235, -0.078386, 6.180983], [3.330494, 2.847612, 6.180983], [0.0, -0.0, -0.0], [2.9145, 2.9145, -0.0], [0.0, -0.0, 4.120655], [2.9145, 2.9145, 4.120655], [2.942526, -0.152872, 2.060328], [-0.050668, 2.826402, 2.060328], [2.886474, 0.152872, 6.180983], [0.050668, 3.002598, 6.180983]]}}, {"material": "PbHfO₃", "is_an_ordered_model_of_an_alloy": false, "strains_along_the_cell_vectors_in_the_plane_percent": [0.26, 0.26], "principal_strains_in_the_plane_percent": [0.26, 0.26], "strain_along_the_growth_percent": -0.33, "mean_bonds_A": {"Hf–O": 2.09}, "mean_B_O_B_angles_degrees": {"in the plane": 159.8, "across the plane": 158.7}, "electronic_permittivity_r2scan": 5.77, "share_of_exact_exchange": 0.173, "orbitals_of_the_edges_r2scan": {"valence": {"O 2p": 0.766, "Pb 6s": 0.224, "Pb 6p": 0.005}, "conduction": {"O 2s": 0.15, "O 2p": 0.062, "Hf 5s": 0.01, "Hf 6s": 0.006, "Hf 5d": 0.065, "Pb 6p": 0.707}}, "gap_eV": {"r²SCAN": 3.028, "HSE06": 3.598, "dielectric-dependent hybrid": 3.746, "that hybrid with spin–orbit coupling": 3.394}, "structure_before_relaxing_A": {"symbols": ["O", "O", "O", "O", "O", "O", "O", "O", "O", "O", "O", "O", "Hf", "Hf", "Hf", "Hf", "Pb", "Pb", "Pb", "Pb"], "cell": [[5.829, 0.0, 0.0], [0.0, 5.829, 0.0], [0.0, 0.0, 8.209299]], "positions": [[1.311525, 1.602975, -0.205238], [4.226025, 1.311525, 0.205238], [1.602975, 4.517475, -0.205238], [4.517475, 4.226025, 0.205238], [0.291442, 0.0, 2.052325], [2.623058, 2.9145, 2.052325], [1.311525, 1.602975, 4.309888], [4.226025, 1.311525, 3.899411], [1.602975, 4.517475, 4.309888], [4.517475, 4.226025, 3.899411], [-0.291442, 0.0, 6.156974], [3.205942, 2.9145, 6.156974], [0.0, 0.0, 0.0], [2.9145, 2.9145, 0.0], [0.0, 0.0, 4.104649], [2.9145, 2.9145, 4.104649], [2.9145, 0.0, 2.052325], [0.0, 2.9145, 2.052325], [2.9145, 0.0, 6.156974], [0.0, 2.9145, 6.156974]]}, "structure_after_relaxing_A": {"symbols": ["O", "O", "O", "O", "O", "O", "O", "O", "O", "O", "O", "O", "Hf", "Hf", "Hf", "Hf", "Pb", "Pb", "Pb", "Pb"], "cell": [[5.829, 0.0, 0.0], [0.0, 5.829, 0.0], [0.0, 0.0, 8.194684]], "positions": [[1.304382, 1.608714, 7.898409], [4.218882, 1.305786, 0.296275], [1.610118, 4.523214, 7.898409], [4.524618, 4.220286, 0.296275], [0.384263, 0.030036, 2.048671], [2.530237, 2.944536, 2.048671], [1.304382, 1.608714, 4.393617], [4.218882, 1.305786, 3.801067], [1.610118, 4.523214, 4.393617], [4.524618, 4.220286, 3.801067], [5.444737, -0.030036, 6.146013], [3.298763, 2.884464, 6.146013], [0.0, 0.0, -0.0], [2.9145, 2.9145, -0.0], [0.0, 0.0, 4.097342], [2.9145, 2.9145, 4.097342], [2.965127, -0.049219, 2.048671], [-0.050627, 2.865281, 2.048671], [2.863873, 0.049219, 6.146013], [0.050627, 2.963719, 6.146013]]}}], "superlattice": {"thicknesses_A": {"PbHfO₃": 22.5, "Sr₀.₅Pb₀.₅ZrO₃": 26.8}, "atoms_held": [1, 3, 6, 8, 11, 14, 17, 20, 23, 26, 29, 31, 34, 36, 39, 42, 45, 48, 51, 53, 56, 59, 63, 66, 70, 73, 76, 79, 82, 85, 89, 92, 95, 98, 102, 105, 108, 111, 115, 118], "structure_before_relaxing_A": {"symbols": ["O", "O", "O", "O", "O", "O", "O", "O", "O", "O", "O", "O", "O", "O", "O", "O", "O", "O", "O", "O", "O", "O", "O", "O", "O", "O", "O", "O", "O", "O", "O", "O", "O", "Hf", "Hf", "Hf", "Hf", "Hf", "Hf", "Hf", "Hf", "Hf", "Hf", "Hf", "Pb", "Pb", "Pb", "Pb", "Pb", "Pb", "Pb", "Pb", "Pb", "Pb", "Pb", "O", "O", "O", "O", "O", "O", "O", "O", "O", "O", "O", "O", "O", "O", "O", "O", "O", "O", "O", "O", "O", "O", "O", "O", "O", "O", "O", "O", "O", "O", "O", "O", "O", "O", "O", "O", "O", "O", "O", "Zr", "Zr", "Zr", "Zr", "Zr", "Zr", "Zr", "Zr", "Zr", "Zr", "Zr", "Zr", "Zr", "Sr", "Sr", "Sr", "Pb", "Pb", "Pb", "Sr", "Sr", "Sr", "Sr", "Pb", "Pb", "Pb"], "cell": [[5.829, 0.0, 0.0], [0.0, 5.829, 0.0], [0.0, 0.0, 49.319642]], "positions": [[1.304382, 1.608714, 49.023367], [1.304382, 1.608714, 7.898409], [1.304382, 1.608714, 16.093093], [4.218882, 1.305786, 8.490959], [4.218882, 1.305786, 16.685643], [1.610118, 4.523214, 49.023367], [1.610118, 4.523214, 7.898409], [1.610118, 4.523214, 16.093093], [4.524618, 4.220286, 8.490959], [4.524618, 4.220286, 16.685643], [0.384263, 0.030036, 2.048671], [0.384263, 0.030036, 10.243355], [0.384263, 0.030036, 18.438039], [2.530237, 2.944536, 2.048671], [2.530237, 2.944536, 10.243355], [2.530237, 2.944536, 18.438039], [1.304382, 1.608714, 4.393617], [1.304382, 1.608714, 12.588301], [1.304382, 1.608714, 20.782985], [4.218882, 1.305786, 3.801067], [4.218882, 1.305786, 11.995751], [4.218882, 1.305786, 20.190435], [1.610118, 4.523214, 4.393617], [1.610118, 4.523214, 12.588301], [1.610118, 4.523214, 20.782985], [4.524618, 4.220286, 3.801067], [4.524618, 4.220286, 11.995751], [4.524618, 4.220286, 20.190435], [5.444737, 5.798964, 6.146013], [5.444737, 5.798964, 14.340697], [3.298763, 2.884464, 6.146013], [3.298763, 2.884464, 14.340697], [3.298763, 2.884464, 22.535381], [0.0, 0.0, 0.0], [0.0, 0.0, 8.194684], [0.0, 0.0, 16.389368], [2.9145, 2.9145, 8.194684], [2.9145, 2.9145, 16.389368], [0.0, 0.0, 4.097342], [0.0, 0.0, 12.292026], [0.0, 0.0, 20.48671], [2.9145, 2.9145, 4.097342], [2.9145, 2.9145, 12.292026], [2.9145, 2.9145, 20.48671], [2.965127, 5.779781, 2.048671], [2.965127, 5.779781, 10.243355], [2.965127, 5.779781, 18.438039], [5.778373, 2.865281, 2.048671], [5.778373, 2.865281, 10.243355], [5.778373, 2.865281, 18.438039], [2.863873, 0.049219, 6.146013], [2.863873, 0.049219, 14.340697], [0.050627, 2.963719, 6.146013], [0.050627, 2.963719, 14.340697], [0.050627, 2.963719, 22.535381], [1.281213, 1.635212, 24.241345], [1.281213, 1.635212, 32.482656], [1.281213, 1.635212, 40.723967], [4.148702, 1.237045, 24.871594], [4.148702, 1.237045, 33.112905], [4.148702, 1.237045, 41.354216], [4.148702, 1.237045, 0.275885], [1.680298, 4.591955, 24.319824], [1.680298, 4.591955, 32.561135], [1.680298, 4.591955, 40.802446], [4.547787, 4.193788, 24.950073], [4.547787, 4.193788, 33.191384], [4.547787, 4.193788, 41.432695], [4.547787, 4.193788, 0.354364], [0.420765, 0.078386, 26.656037], [0.420765, 0.078386, 34.897348], [0.420765, 0.078386, 43.138659], [2.498506, 2.981388, 26.656037], [2.498506, 2.981388, 34.897348], [2.498506, 2.981388, 43.138659], [1.281213, 1.635212, 29.070729], [1.281213, 1.635212, 37.31204], [1.281213, 1.635212, 45.553351], [4.148702, 1.237045, 28.440479], [4.148702, 1.237045, 36.68179], [4.148702, 1.237045, 44.923101], [1.680298, 4.591955, 28.99225], [1.680298, 4.591955, 37.233561], [1.680298, 4.591955, 45.474872], [4.547787, 4.193788, 28.362], [4.547787, 4.193788, 36.603311], [4.547787, 4.193788, 44.844622], [5.408235, 5.750614, 22.535381], [5.408235, 5.750614, 30.776692], [5.408235, 5.750614, 39.018003], [5.408235, 5.750614, 47.259314], [3.330494, 2.847612, 30.776692], [3.330494, 2.847612, 39.018003], [3.330494, 2.847612, 47.259314], [0.0, 0.0, 24.595709], [0.0, 0.0, 32.83702], [0.0, 0.0, 41.078331], [2.9145, 2.9145, 24.595709], [2.9145, 2.9145, 32.83702], [2.9145, 2.9145, 41.078331], [2.9145, 2.9145, 0.0], [0.0, 0.0, 28.716364], [0.0, 0.0, 36.957675], [0.0, 0.0, 45.198986], [2.9145, 2.9145, 28.716364], [2.9145, 2.9145, 36.957675], [2.9145, 2.9145, 45.198986], [2.942526, 5.676128, 26.656037], [2.942526, 5.676128, 34.897348], [2.942526, 5.676128, 43.138659], [5.778332, 2.826402, 26.656037], [5.778332, 2.826402, 34.897348], [5.778332, 2.826402, 43.138659], [2.886474, 0.152872, 22.535381], [2.886474, 0.152872, 30.776692], [2.886474, 0.152872, 39.018003], [2.886474, 0.152872, 47.259314], [0.050668, 3.002598, 30.776692], [0.050668, 3.002598, 39.018003], [0.050668, 3.002598, 47.259314]]}, "structure_after_relaxing_A": {"symbols": ["O", "O", "O", "O", "O", "O", "O", "O", "O", "O", "O", "O", "O", "O", "O", "O", "O", "O", "O", "O", "O", "O", "O", "O", "O", "O", "O", "O", "O", "O", "O", "O", "O", "Hf", "Hf", "Hf", "Hf", "Hf", "Hf", "Hf", "Hf", "Hf", "Hf", "Hf", "Pb", "Pb", "Pb", "Pb", "Pb", "Pb", "Pb", "Pb", "Pb", "Pb", "Pb", "O", "O", "O", "O", "O", "O", "O", "O", "O", "O", "O", "O", "O", "O", "O", "O", "O", "O", "O", "O", "O", "O", "O", "O", "O", "O", "O", "O", "O", "O", "O", "O", "O", "O", "O", "O", "O", "O", "O", "Zr", "Zr", "Zr", "Zr", "Zr", "Zr", "Zr", "Zr", "Zr", "Zr", "Zr", "Zr", "Zr", "Sr", "Sr", "Sr", "Pb", "Pb", "Pb", "Sr", "Sr", "Sr", "Sr", "Pb", "Pb", "Pb"], "cell": [[5.829, 0.0, 0.0], [0.0, 5.829, 0.0], [0.0, 0.0, 49.319642]], "positions": [[1.349722, 1.551244, 48.993843], [1.304382, 1.608714, 7.898409], [1.354051, 1.552635, 16.090283], [4.218882, 1.305786, 8.490959], [4.221599, 1.297859, 16.643223], [1.604263, 4.518229, 48.980897], [1.610118, 4.523214, 7.898409], [1.561446, 4.467552, 16.092342], [4.524618, 4.220286, 8.490959], [4.525199, 4.211204, 16.643329], [0.283124, -0.149175, 2.036401], [0.384263, 0.030036, 10.243355], [0.295957, -0.142706, 18.449742], [2.640049, 2.755915, 2.049573], [2.530237, 2.944536, 10.243355], [2.628536, 2.771621, 18.447838], [1.381341, 1.524766, 4.392658], [1.304382, 1.608714, 12.588301], [1.379183, 1.533218, 20.802853], [4.222526, 1.292162, 3.859217], [4.218882, 1.305786, 11.995751], [4.192942, 1.257246, 20.294529], [1.537688, 4.440723, 4.386623], [1.610118, 4.523214, 12.588301], [1.586002, 4.488105, 20.816876], [4.527936, 4.204584, 3.857077], [4.524618, 4.220286, 11.995751], [4.555399, 4.179159, 20.26607], [5.447824, 5.720596, 6.147656], [5.444737, 5.798964, 14.340697], [3.300648, 2.809868, 6.150947], [3.298763, 2.884464, 14.340697], [3.319216, 2.849201, 22.54062], [0.008196, 0.061153, -0.033006], [0.0, 0.0, 8.194684], [-0.001597, 0.034267, 16.376302], [2.9145, 2.9145, 8.194684], [2.914609, 2.9466, 16.377025], [0.00106, 0.050593, 4.108817], [0.0, 0.0, 12.292026], [0.014396, 0.06078, 20.509893], [2.914506, 2.962916, 4.115064], [2.9145, 2.9145, 12.292026], [2.900502, 2.960386, 20.514917], [2.970026, 6.102974, 2.036003], [2.965127, 5.779781, 10.243355], [2.975831, 6.083874, 18.458616], [5.764243, 3.183404, 2.054174], [5.778373, 2.865281, 10.243355], [5.755576, 3.171145, 18.443595], [2.869534, 0.17986, 6.137737], [2.863873, 0.049219, 14.340697], [0.04282, 3.09782, 6.139589], [0.050627, 2.963719, 14.340697], [0.000386, 3.173528, 22.533648], [1.334271, 1.57415, 24.300862], [1.281213, 1.635212, 32.482656], [1.299488, 1.607504, 40.735823], [4.140735, 1.213775, 24.856208], [4.148702, 1.237045, 33.112905], [4.135643, 1.223515, 41.339419], [4.169161, 1.221423, 0.184394], [1.641875, 4.544267, 24.295178], [1.680298, 4.591955, 32.561135], [1.648583, 4.560023, 40.768198], [4.551809, 4.183881, 24.905174], [4.547787, 4.193788, 33.191384], [4.535402, 4.199745, 41.402075], [4.595909, 4.150105, 0.207677], [0.398591, -0.150796, 26.664613], [0.420765, 0.078386, 34.897348], [0.403125, -0.134207, 43.133519], [2.549101, 3.027547, 26.663329], [2.498506, 2.981388, 34.897348], [2.540978, 3.022955, 43.133036], [1.308274, 1.597045, 29.055908], [1.281213, 1.635212, 37.31204], [1.332962, 1.577383, 45.499353], [4.132045, 1.215492, 28.464062], [4.148702, 1.237045, 36.68179], [4.144606, 1.219393, 44.934932], [1.642242, 4.551023, 29.033489], [1.680298, 4.591955, 37.233561], [1.647498, 4.550467, 45.499916], [4.54031, 4.193226, 28.400044], [4.547787, 4.193788, 36.603311], [4.55156, 4.185255, 44.884098], [5.424497, 5.669442, 22.544717], [5.40261, 5.701257, 30.780159], [5.408235, 5.750614, 39.018003], [5.419878, 5.67169, 47.252978], [3.340702, 2.853955, 30.783292], [3.330494, 2.847612, 39.018003], [3.328723, 2.841325, 47.249267], [-0.001788, 0.061091, 24.606073], [0.0, 0.0, 32.83702], [-0.010207, 0.034039, 41.063802], [2.902928, 2.916026, 24.597732], [2.9145, 2.9145, 32.83702], [2.910893, 2.920447, 41.070887], [2.899791, 2.969482, -0.036651], [-0.011966, 0.046159, 28.732216], [0.0, 0.0, 36.957675], [-0.001509, 0.058898, 45.187533], [2.911088, 2.919404, 28.726702], [2.9145, 2.9145, 36.957675], [2.898923, 2.91904, 45.192137], [2.932156, 5.704239, 26.657152], [2.942526, 5.676128, 34.897348], [2.933702, 5.704604, 43.138303], [5.790259, 3.095424, 26.654756], [5.778332, 2.826402, 34.897348], [5.782961, 3.075412, 43.14055], [2.88774, 0.158908, 22.548778], [2.880636, 0.154549, 30.777533], [2.886474, 0.152872, 39.018003], [2.882656, 0.173079, 47.242767], [0.044061, 3.074895, 30.77203], [0.050668, 3.002598, 39.018003], [-0.008458, 3.169396, 47.263163]]}}, "run_times": ["r²SCAN relaxation of a strained layer in the DFT code, 4 runs (20 atoms): 25 to 103 s each on 16 vCPUs (AMD EPYC, Intel Xeon).", "r²SCAN bands and permittivity of a strained layer in the DFT code, 2 runs (20 atoms): 75 to 77 s each on 16 vCPUs (AMD EPYC).", "r²SCAN, HSE06, dielectric-dependent hybrid and spin–orbit levels of a strained layer in the DFT code, 2 runs (20 atoms): 150 to 238 s each on 16 vCPUs (AMD EPYC, Intel Xeon).", "r²SCAN relaxation of the superlattice (120 atoms): 549 s on 16 vCPUs (AMD EPYC)."]}